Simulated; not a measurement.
{"formula": "Ca3YMg4", "space_group": "P4/mmm", "property": "phonon-limited electrical resistivity", "method": {"name": "An attempt at harmonic phonons and their coupling to each spin's electrons by linear response in PBEsol, without spin–orbit coupling, and then at the Boltzmann equation with the spins held as they came out, whose result our own script scales to the converged plasma energies", "program": "dft"}, "notes": ["Ca and Mg are ordered here on sites with like surroundings, over which a real sample may mix them at random. The resistivity is the ordered model's. Scattering by disorder is left out, and can far outweigh the phonons', so the disordered alloy's may be many times higher.", "Magnons and disorder of the spins are left out. They add to the resistivity and mix the two spins' currents, the more so the nearer the ordering temperature is, which isn't calculated here.", "These numbers are for spins that are held in order, which can itself make directions differ. If the real crystal orders only below 300 K, or not at all, then at 300 K its current isn't polarised, and any disordered moments may scatter more than the phonons do.", "It's in PBEsol since we don't run r²SCAN's linear response on magnets."], "caution": "Some of these results are doubtful; see the notes after them.", "structure": {"cell": {"a": 3.917, "c": 15.825}, "sites": [["Ca", "1a", 0, 0, 0], ["Ca", "2g", 0, 0, 0.2561], ["Y", "1b", 0, 0, 0.5], ["Mg", "2h", 0.5, 0.5, 0.1267], ["Mg", "2h", 0.5, 0.5, 0.3846]], "relaxed_in": "r²SCAN", "starting_structure": "a calculated one from the Alexandria database"}, "values": {"resistivity_300K_microohm_cm": null}, "ground_state": {"method": "r²SCAN", "program": "dft", "energy_above_hull_meV_per_atom": 16, "magnetic_order": "ferromagnetic", "kind_of_order_is_decided_in_this_method": false}, "notes_on_the_results": {"notes": ["No value is given. PBEsol loses or turns 54% of its moments, so the response would be of another state than the ground state's. Either state may be the real one.", "Its moments change by 100% with the smearing and k-points of the linear response, so they are too fragile for it. The run's numbers follow all the same. They may be far off.", "The DFT code relaxed the crystal again in PBEsol, starting from the ground state's magnetic order, where its volume is 3.6% smaller and its cell's proportions change by 2%. The moments within its atoms' spheres are 52% below the ground state's, and its net moment is 0.19 μB per formula unit, against the ground state's 0.38. Linear response gave its harmonic phonons and their coupling to each spin's electrons, on a mesh that stands for a supercell 12 Å wide.", "With the spins held as they came out, the Boltzmann equation gives a perfect crystal 24.1 μΩ cm from phonons at 300 K, as the inverse of its mean conductivity. It is 21.0 in the plane of a and b, and 34.7 along c. The mean free path, weighted by the current, is 6.95 nm.", "Carriers, in PBEsol: those of each spin have a plasma energy of 2.78 eV and 0.54 states per eV per atom, with λ = 0.34 and λ_tr = 0.34. λ_tr counts each collision by how much it turns the current.", "The two spins conduct alike along every direction, so the current isn't polarised.", "By Drude's formula, the resistivity is scaled from the plasma energies on the Fermi surface's mesh to the converged ones. On half as many points along each axis of that mesh, it differs by up to 10%. For any spin that carries much of the current, the full mesh's density of states is within 3% of the converged one. The phonons' own mesh wasn't refined. The phonons were calculated directly at none of the wavevectors that would double the primitive cell, so an instability there could be missed.", "The remaining notes are on the crystal's structure and ground state.", "The magnetic order is undecided, since the lowest states are too close to rank with confidence. DFT often gives a metal weak moments that the real one lacks, so this one's may not be real."], "on_the_method": {"known_error": "It leaves out magnons and disorder of the spins, and in our tests it gave 0.24 to 0.79 times the measured resistivities of seven magnets that are ordered at 300 K, and Fe's current a polarisation of 21%, against 77% measured in a film (arXiv:2412.20531). Those runs had passed the checks that this one failed."}}, "run_times": {"this_property": ["PBEsol single point, 2 runs (8 atoms, spin-polarised): 17 s (32 k-points) and 55 s (392 k-points) on 4 vCPUs (Intel Xeon).", "PBEsol relaxation (8 atoms, 196 k-points, spin-polarised, 6 steps): 18 s on 16 vCPUs (Intel Xeon).", "PBEsol DFPT electron–phonon coupling with its ground state and Boltzmann resistivity (8 atoms, 243 k-points, 9-point q-mesh, 4,608-point fine k- and q-mesh, spin-polarised): 23 min on 60 vCPUs (Intel Xeon).", "Together these used 23 vCPU-hours."]}}